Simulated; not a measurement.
{"subject": "A step of wet etching: the Si–N bond of Si(NHSiH₃)₂F–NHSiH₃, attacked in water by water, helped by NH₃, with 3 further water molecules", "context": "The cluster is a free molecule that stands for one site of silicon nitride, with no lattice to hold it. The etchant is met in ammonia and the SC-1 clean. Clusters and etchants are crossed systematically, so this needn't be a workable etch, and one step's rate isn't a film's etch rate.", "cluster_smiles": "F[Si:1](N[SiH3])(N[SiH3])[NH:2][SiH3]", "etchant_smiles": "[OH2:3].N", "numbered_atoms": "1 is the centre, 2 leaves it, and 3 or an atom like it attacks. Protons on N, O, S and halogens are free to move, so the names are of the starting forms.", "total_charge": 0, "method": {"search": "A learned potential (OrbMol-v2), with a correction for the solvent that we fitted to DFT, searched at random for the complexes, intermediates and saddles, with protons passing directly or by way of the other molecules. It kept only paths on which the named etchant breaks the named bond, though a water may bind the centre too, and which leave the cluster's other bonds whole. So an attack by another of the molecules, on another bond or on a capping group may be faster. Most of that search ran on a quicker network that we taught to copy the potential, which then refined the lowest. All structures are closed shells, so no path by way of radicals, or of the solid's own electrons and holes, was searched.", "structures_and_vibrations": "B3LYP-D4 in PySCF, in a C-PCM continuum of water with SMD's radii (but at least 2 Å for metals), then converged the lowest candidates, followed each saddle downhill to both its ends by relaxations in short steps, and gave the vibrations, by differences of its forces. Its basis is def2-SVP on H to F, and def2-TZVP on heavier atoms without the main groups' f functions, with diffuse functions on N, chalcogens and halogens. Every structure, vibration and energy here is from DFT or beyond. ", "energies": "Final energies are single points by PySCF, in the def2-TZVPD basis with density fitting, in SMD's continuum of water at 25 °C, with SMD18's radii for Br and I and at least 2 Å for each metal. Elements past Kr have def2's scalar-relativistic core potentials, and there is no other relativity, no spin–orbit coupling and no counterpoise correction. The second continuum is C-PCM, with 1.2 times the van der Waals radii (1.32 Å for H, and at least 2.4 Å for metals) and no surface tensions. The values in a vacuum are on the same structures. There most ions with two or more negative charges don't bind their last electrons, which only the basis holds in. CCSD(T) is a composite estimate of its basis limit in a vacuum, with ωB97M-V's solvation energy added: Hartree–Fock in quadruple zeta, MP2's correlation extrapolated from triple and quadruple zeta (both by PySCF), and Psi4's DLPNO-CCSD(T) less its local MP2 in triple zeta, with its normal cut-offs, but for a tight one on pairs and looser ones on triples. The bases are jun-cc-pV(n+d)Z for H, B to F and Al to Cl, cc-pwCVnZ for the d block, and aug-cc-pwCVnZ less its highest diffuse shell for the heavier p block, with core potentials from Cu on. The d block's outer cores and the heavier p block's d shells are correlated, and other cores are frozen. On 14 small reactions of ours, the local approximation was 0.014 eV (0.6% of their mean size) from canonical CCSD(T) on average, and at most 0.04 eV (3%), and bound every complex a little too weakly.", "charges_and_bond_orders": "Charges, Wiberg's bond orders (both in intrinsic atomic orbitals) and frontier levels are ωB97M-V's in SMD. Atoms are numbered by their lines in that point's own structure, and angles are in degrees.", "free_energies": "A free energy adds to each method's energy the zero-point and thermal terms of a rigid rotor and harmonic oscillator, with Grimme's free-rotor entropy for soft modes, at 1 mol/L. Each state is the lowest arrangement that was found for it, with no symmetry number or entropy of conformers, so values are for one bond. Changes of conformer and of hydrogen bonds, the moves of protons away from an intermediate's centre or within the reactants' and products' complexes, and a metal's uptake of water are all taken to be fast.", "barriers_and_rates": "The barrier is the largest rise in free energy along the path, from the separate reactants, their complex, or any intermediate that is reached before that rise's top. B3LYP-D4, with estimated thermal terms, judges which minima off the path are so reached. But where such a minimum seemed deep enough to raise the barrier, and its way in lay within about 30 kJ/mol of that top, ωB97M-V at 25 °C settles it for all methods. Every method's barrier is along the path that is lowest by ωB97M-V, which needn't be its own lowest. Rates are Eyring's, with no tunnelling or recrossing. The continuum is that of pure water at 25 °C at every temperature, which is a rough stand-in for a hot or concentrated bath, and its own entropy is counted in the energy. Bringing molecules together costs a gas's entropy here, so a barrier from the separate reactants probably grows too fast with temperature, by roughly 15 kJ/mol in 100 K, and these rates give no reliable activation energy."}, "known_errors": "These calculations missed their check against measurements, in every method. On 31 measured rates of molecules in water, ωB97M-V's barriers are 13 kJ/mol (17%) off on average, which is over a hundredfold in rate. It orders 49 of 53 clearly different pairs of molecules' rates rightly, but its differences are about as far off as the measured ones are large. Against 19 etch rates of Si, Ge and their compounds, each taken as one site's barrier, it's 27 kJ/mol (30%) off, and orders only 16 of 21 clear pairs rightly, so it doesn't predict selectivities. Its 22 activation energies are 30 kJ/mol (51%) too low on average. No molecule tested an oxidation, fluoride's attack on Si, or any bond of Si or Ge but Si–O, and nothing tested HfO₂, ZrO₂, a low-k film or any III–V compound but AlN. For Si–N bonds, ωB97M-V's barriers are 38 kJ/mol (40%) too low on average against six etch rates of silicon nitride, and they wrongly make it faster than silica in dilute HF. Water's own path also runs in such a bath, so a barrier above water's doesn't mean that this etchant slows the step. In our own tests, three new searches in place of the one, with an earlier and less thorough way of following them up, moved 102 barriers by 4 kJ/mol (6%) on average, 13 of them by over 10, and by at most 26. Converging and vibrating the structures again in a triple-zeta basis on every atom moved 21 smaller cases' barriers by 1.2 kJ/mol (1.4%) on average, and by at most 4. The forces leave out the grid's response. Adding it, on a finer grid, moved 34 structures' free energies by 0.3 kJ/mol on average (0.4% of a typical barrier), and by at most 3.", "separate_reactants": {"about": "The zero of every level is the cluster alone at 1 mol/L, and the etchant together with its waters at 1 mol/L, each in the continuum.", "cluster": {"centre": "Si2", "centre's_charge": 1.86, "centre's_neighbours": [{"atoms": "Si2–N7", "group": "NH(Si), which leaves", "length_ang": 1.703, "bond_order": 0.79, "charge": -1.2, "hydrogen_bonds_accepted": 0}, {"atoms": "Si2–F1", "group": "F", "length_ang": 1.627, "bond_order": 0.61, "charge": -0.59, "hydrogen_bonds_accepted": 0, "angle_from_the_leaving_atom": 109}, {"atoms": "Si2–N3", "group": "NH(Si)", "length_ang": 1.703, "bond_order": 0.79, "charge": -1.2, "hydrogen_bonds_accepted": 0, "angle_from_the_leaving_atom": 111}, {"atoms": "Si2–N5", "group": "NH(Si)", "length_ang": 1.704, "bond_order": 0.79, "charge": -1.2, "hydrogen_bonds_accepted": 0, "angle_from_the_leaving_atom": 110}], "highest_filled_eV": -10.02, "lowest_empty_eV": 0.86}, "etchant_with_its_waters": {"molecules": "NH₃ + 4 H₂O", "highest_filled_eV": -10.638, "imaginary_modes_counted_as_real_per_cm": ["34i"]}}, "mechanism": "associative: the centre takes a new group, and the bond breaks afterwards", "lowest_path_found": [{"point": "the reactants' complex", "molecules": "Si₄H₁₂N₃F + NH₃ + 4 H₂O", "free_energy_at_25_C_kJ_per_mol": {"ωB97M-V": 30.0, "PBE0-D3(BJ)": 26.1, "r²SCAN-D4": 24.2, "LC-ωPBE-D3(BJ)": 32.8, "ωB97M-V in C-PCM": 32.9}, "energy_without_thermal_terms_by_ωB97M-V_kJ_per_mol": -32.7, "centre": "Si2", "centre's_charge": 1.84, "centre's_neighbours": [{"atoms": "Si2–N7", "group": "NH(Si), which leaves", "length_ang": 1.699, "bond_order": 0.81, "charge": -1.2, "hydrogen_bonds_accepted": 0}, {"atoms": "Si2–F1", "group": "F", "length_ang": 1.631, "bond_order": 0.6, "charge": -0.58, "hydrogen_bonds_accepted": 0, "angle_from_the_leaving_atom": 104}, {"atoms": "Si2–N3", "group": "NH(Si)", "length_ang": 1.714, "bond_order": 0.79, "charge": -1.18, "hydrogen_bonds_accepted": 1, "angle_from_the_leaving_atom": 111}, {"atoms": "Si2–N5", "group": "NH(Si)", "length_ang": 1.706, "bond_order": 0.77, "charge": -1.21, "hydrogen_bonds_accepted": 0, "angle_from_the_leaving_atom": 119}]}, {"point": "saddle 1", "what": "Between the two ends of its descents, Si2–O9 forms and H26 moves from O9 to N10.", "unstable_mode_per_cm": "68i", "that_mode_mostly_changes": ["Si2–O9"], "free_energy_at_25_C_kJ_per_mol": {"ωB97M-V": 48.9, "PBE0-D3(BJ)": 52.8, "r²SCAN-D4": 44.7, "LC-ωPBE-D3(BJ)": 52.5, "ωB97M-V in C-PCM": 58.5}, "energy_without_thermal_terms_by_ωB97M-V_kJ_per_mol": -10.8, "centre": "Si2", "centre's_charge": 1.81, "centre's_neighbours": [{"atoms": "Si2–N7", "group": "NH(Si), which leaves", "length_ang": 1.71, "bond_order": 0.78, "charge": -1.19, "hydrogen_bonds_accepted": 0}, {"atoms": "Si2–F1", "group": "F", "length_ang": 1.657, "bond_order": 0.55, "charge": -0.59, "hydrogen_bonds_accepted": 0, "angle_from_the_leaving_atom": 101}, {"atoms": "Si2–N3", "group": "NH(Si)", "length_ang": 1.714, "bond_order": 0.78, "charge": -1.19, "hydrogen_bonds_accepted": 0, "angle_from_the_leaving_atom": 118}, {"atoms": "Si2–N5", "group": "NH(Si)", "length_ang": 1.728, "bond_order": 0.75, "charge": -1.17, "hydrogen_bonds_accepted": 1, "angle_from_the_leaving_atom": 115}, {"atoms": "Si2–O9", "group": "OH₂", "length_ang": 2.562, "bond_order": 0.13, "charge": -0.75, "hydrogen_bonds_accepted": 1, "angle_from_the_leaving_atom": 79}], "other_changing_bonds": [{"atoms": "O9–H26", "length_ang": 1.02, "bond_order": 0.68}]}, {"point": "intermediate 1", "what": "an adduct", "molecules": "Si₄H₁₃N₃OF⁻ + NH₄⁺ + 3 H₂O", "free_energy_at_25_C_kJ_per_mol": {"ωB97M-V": 17.6, "PBE0-D3(BJ)": 20.3, "r²SCAN-D4": 10.5, "LC-ωPBE-D3(BJ)": 18.2, "ωB97M-V in C-PCM": 25.8}, "energy_without_thermal_terms_by_ωB97M-V_kJ_per_mol": -67.1, "centre": "Si2", "centre's_charge": 1.76, "centre's_neighbours": [{"atoms": "Si2–N7", "group": "NH(Si), which leaves", "length_ang": 1.772, "bond_order": 0.68, "charge": -1.16, "hydrogen_bonds_accepted": 1}, {"atoms": "Si2–F1", "group": "F", "length_ang": 1.793, "bond_order": 0.39, "charge": -0.62, "hydrogen_bonds_accepted": 0, "angle_from_the_leaving_atom": 87}, {"atoms": "Si2–N3", "group": "NH(Si)", "length_ang": 1.748, "bond_order": 0.74, "charge": -1.18, "hydrogen_bonds_accepted": 0, "angle_from_the_leaving_atom": 119}, {"atoms": "Si2–N5", "group": "NH(Si)", "length_ang": 1.744, "bond_order": 0.73, "charge": -1.17, "hydrogen_bonds_accepted": 0, "angle_from_the_leaving_atom": 119}, {"atoms": "Si2–O13", "group": "OH", "length_ang": 1.795, "bond_order": 0.53, "charge": -0.86, "hydrogen_bonds_accepted": 2, "angle_from_the_leaving_atom": 93}]}, {"point": "saddle 2", "what": "Between the two ends of its descents, H34 moves from N10 to N7.", "unstable_mode_per_cm": "988i", "that_mode_mostly_changes": ["N10–H34", "N7–H34"], "free_energy_at_25_C_kJ_per_mol": {"ωB97M-V": 36.5, "PBE0-D3(BJ)": 34.3, "r²SCAN-D4": 22.6, "LC-ωPBE-D3(BJ)": 33.2, "ωB97M-V in C-PCM": 46.8}, "energy_without_thermal_terms_by_ωB97M-V_kJ_per_mol": -32.3, "centre": "Si2", "centre's_charge": 1.77, "centre's_neighbours": [{"atoms": "Si2–N7", "group": "NH₂(Si), which leaves", "length_ang": 1.828, "bond_order": 0.57, "charge": -1.03, "hydrogen_bonds_accepted": 0}, {"atoms": "Si2–F1", "group": "F", "length_ang": 1.778, "bond_order": 0.41, "charge": -0.62, "hydrogen_bonds_accepted": 0, "angle_from_the_leaving_atom": 86}, {"atoms": "Si2–N3", "group": "NH(Si)", "length_ang": 1.736, "bond_order": 0.76, "charge": -1.17, "hydrogen_bonds_accepted": 0, "angle_from_the_leaving_atom": 116}, {"atoms": "Si2–N5", "group": "NH(Si)", "length_ang": 1.735, "bond_order": 0.77, "charge": -1.17, "hydrogen_bonds_accepted": 0, "angle_from_the_leaving_atom": 119}, {"atoms": "Si2–O13", "group": "OH", "length_ang": 1.779, "bond_order": 0.54, "charge": -0.86, "hydrogen_bonds_accepted": 2, "angle_from_the_leaving_atom": 89}], "other_changing_bonds": [{"atoms": "N7–H34", "length_ang": 1.252, "bond_order": 0.47}, {"atoms": "N10–H34", "length_ang": 1.361, "bond_order": 0.38}]}, {"point": "intermediate 2", "what": "an adduct", "molecules": "Si₄H₁₄N₃OF + NH₃ + 3 H₂O", "free_energy_at_25_C_kJ_per_mol": {"ωB97M-V": 14.7, "PBE0-D3(BJ)": 19.1, "r²SCAN-D4": 9.2, "LC-ωPBE-D3(BJ)": 15.2, "ωB97M-V in C-PCM": 21.0}, "energy_without_thermal_terms_by_ωB97M-V_kJ_per_mol": -56.4, "centre": "Si2", "centre's_charge": 1.78, "centre's_neighbours": [{"atoms": "Si2–N7", "group": "NH₂(Si), which leaves", "length_ang": 2.023, "bond_order": 0.41, "charge": -0.94, "hydrogen_bonds_accepted": 0}, {"atoms": "Si2–F1", "group": "F", "length_ang": 1.73, "bond_order": 0.46, "charge": -0.62, "hydrogen_bonds_accepted": 0, "angle_from_the_leaving_atom": 180}, {"atoms": "Si2–N3", "group": "NH(Si)", "length_ang": 1.751, "bond_order": 0.72, "charge": -1.17, "hydrogen_bonds_accepted": 1, "angle_from_the_leaving_atom": 90}, {"atoms": "Si2–N5", "group": "NH(Si)", "length_ang": 1.733, "bond_order": 0.76, "charge": -1.18, "hydrogen_bonds_accepted": 0, "angle_from_the_leaving_atom": 90}, {"atoms": "Si2–O11", "group": "OH", "length_ang": 1.667, "bond_order": 0.7, "charge": -0.9, "hydrogen_bonds_accepted": 1, "angle_from_the_leaving_atom": 86}]}, {"point": "saddle 3", "what": "Between the two ends of its descents, Si2–N7 breaks.", "unstable_mode_per_cm": "86i", "that_mode_mostly_changes": ["Si2–N7"], "free_energy_at_25_C_kJ_per_mol": {"ωB97M-V": 16.3, "PBE0-D3(BJ)": 19.7, "r²SCAN-D4": 7.9, "LC-ωPBE-D3(BJ)": 21.0, "ωB97M-V in C-PCM": 23.5}, "energy_without_thermal_terms_by_ωB97M-V_kJ_per_mol": -43.8, "centre": "Si2", "centre's_charge": 1.84, "centre's_neighbours": [{"atoms": "Si2–N7", "group": "NH₂(Si), which leaves", "length_ang": 2.615, "bond_order": 0.15, "charge": -0.99, "hydrogen_bonds_accepted": 0}, {"atoms": "Si2–F1", "group": "F", "length_ang": 1.663, "bond_order": 0.54, "charge": -0.6, "hydrogen_bonds_accepted": 0, "angle_from_the_leaving_atom": 179}, {"atoms": "Si2–N3", "group": "NH(Si)", "length_ang": 1.715, "bond_order": 0.78, "charge": -1.18, "hydrogen_bonds_accepted": 0, "angle_from_the_leaving_atom": 82}, {"atoms": "Si2–N5", "group": "NH(Si)", "length_ang": 1.715, "bond_order": 0.78, "charge": -1.18, "hydrogen_bonds_accepted": 0, "angle_from_the_leaving_atom": 83}, {"atoms": "Si2–O11", "group": "OH", "length_ang": 1.642, "bond_order": 0.74, "charge": -0.89, "hydrogen_bonds_accepted": 2, "angle_from_the_leaving_atom": 79}], "other_imaginary_modes_counted_as_real_per_cm": ["15i"]}, {"point": "the products' complex", "molecules": "Si₃H₈N₂OF⁻ + SiH₅N + NH₄⁺ + 3 H₂O", "free_energy_at_25_C_kJ_per_mol": {"ωB97M-V": -4.1, "PBE0-D3(BJ)": -10.8, "r²SCAN-D4": -15.7, "LC-ωPBE-D3(BJ)": -5.2, "ωB97M-V in C-PCM": 2.0}, "energy_without_thermal_terms_by_ωB97M-V_kJ_per_mol": -66.6, "centre": "Si2", "centre's_charge": 1.84, "centre's_neighbours": [{"atoms": "Si2–N7", "group": "NH₂(Si), which leaves", "length_ang": 3.977, "bond_order": 0, "charge": -1.02, "hydrogen_bonds_accepted": 1}, {"atoms": "Si2–F1", "group": "F", "length_ang": 1.646, "bond_order": 0.58, "charge": -0.59, "hydrogen_bonds_accepted": 0}, {"atoms": "Si2–N3", "group": "NH(Si)", "length_ang": 1.718, "bond_order": 0.76, "charge": -1.2, "hydrogen_bonds_accepted": 0}, {"atoms": "Si2–N5", "group": "NH(Si)", "length_ang": 1.717, "bond_order": 0.74, "charge": -1.2, "hydrogen_bonds_accepted": 0}, {"atoms": "Si2–O11", "group": "O", "length_ang": 1.59, "bond_order": 0.93, "charge": -1.04, "hydrogen_bonds_accepted": 3}]}], "barrier": {"at_25_C_kJ_per_mol": {"ωB97M-V": 48.9, "PBE0-D3(BJ)": 52.8, "r²SCAN-D4": 44.7, "LC-ωPBE-D3(BJ)": 52.5, "ωB97M-V in C-PCM": 58.5}, "range_over_the_methods_kJ_per_mol": 13.8, "that_range_as_percent_of_ωB97M-V's_barrier": 28, "by_ωB97M-V_it_runs": "from the separate reactants to saddle 1", "its_parts_by_ωB97M-V_kJ_per_mol": {"energy_in_a_vacuum": -16.8, "the_continuum": 6.1, "zero_point_energy": 6.5, "thermal_enthalpy": 1.3, "minus_T_times_entropy": 51.9}, "the_same_rise_by_the_structures'_B3LYP-D4_kJ_per_mol": 58.1}, "rates": [{"celsius": 25, "barrier_by_ωB97M-V_kJ_per_mol": 48.9, "log10_of_the_rate_per_second_with_1_mol_per_L_of_etchant": {"ωB97M-V": 4.2, "PBE0-D3(BJ)": 3.5, "r²SCAN-D4": 5.0, "LC-ωPBE-D3(BJ)": 3.6, "ωB97M-V in C-PCM": 2.5}, "log10_of_the_dilute_rate_constant_from_the_separate_reactants_by_ωB97M-V_L_per_mol_s": 4.2}, {"celsius": 80, "barrier_by_ωB97M-V_kJ_per_mol": 59.1, "log10_of_the_rate_per_second_with_1_mol_per_L_of_etchant": {"ωB97M-V": 4.1, "PBE0-D3(BJ)": 3.5, "r²SCAN-D4": 4.7, "LC-ωPBE-D3(BJ)": 3.6, "ωB97M-V in C-PCM": 2.7}}], "other_minima": [{"point": "intermediate 3", "what": "an adduct", "molecules": "Si₄H₁₄N₃OF + NH₃ + 3 H₂O", "free_energy_at_25_C_kJ_per_mol": {"ωB97M-V": 28.0, "PBE0-D3(BJ)": 29.9, "r²SCAN-D4": 17.8, "LC-ωPBE-D3(BJ)": 26.8, "ωB97M-V in C-PCM": 35.4}, "energy_without_thermal_terms_by_ωB97M-V_kJ_per_mol": -34.3, "centre": "Si2", "centre's_charge": 1.76, "centre's_neighbours": [{"atoms": "Si2–N7", "group": "NH(Si), which leaves", "length_ang": 1.736, "bond_order": 0.75, "charge": -1.18, "hydrogen_bonds_accepted": 0}, {"atoms": "Si2–F1", "group": "F", "length_ang": 1.784, "bond_order": 0.4, "charge": -0.6, "hydrogen_bonds_accepted": 1, "angle_from_the_leaving_atom": 89}, {"atoms": "Si2–N3", "group": "NH(Si)", "length_ang": 1.759, "bond_order": 0.7, "charge": -1.17, "hydrogen_bonds_accepted": 1, "angle_from_the_leaving_atom": 120}, {"atoms": "Si2–N5", "group": "NH(Si)", "length_ang": 1.738, "bond_order": 0.75, "charge": -1.18, "hydrogen_bonds_accepted": 0, "angle_from_the_leaving_atom": 121}, {"atoms": "Si2–O12", "group": "OH₂", "length_ang": 1.851, "bond_order": 0.46, "charge": -0.76, "hydrogen_bonds_accepted": 0, "angle_from_the_leaving_atom": 90}], "imaginary_modes_counted_as_real_per_cm": ["116i"]}], "net_reaction": {"about": "That bond's reaction with the neutral reagent, between separate molecules in the continuum with no explicit water, each at 1 mol/L but for water, which is pure. Against eight measured equilibria, ωB97M-V's net reactions are 28 kJ/mol (109%) too favourable for the four in which HF replaces a borate's OH, and 6 (47%) off on average for the rest.", "smiles": "F[Si](N[SiH3])(N[SiH3])N[SiH3] + O >> N[SiH3] + O[Si](F)(N[SiH3])N[SiH3]", "free_energy_at_25_C_kJ_per_mol": {"ωB97M-V": -34.7, "PBE0-D3(BJ)": -30.3, "r²SCAN-D4": -37.9, "LC-ωPBE-D3(BJ)": -27.7, "CCSD(T)": -34.3, "ωB97M-V in C-PCM": -39.2}, "energy_without_thermal_terms_by_ωB97M-V_kJ_per_mol": -17.3}, "other_saddles_or_held_points": {"about": "These are the structures' own B3LYP-D4 energies, with no thermal terms, above the reactants' complex. None is on the paths above.", "list": [{"between": ["the products' complex", "an adduct"], "is_a_saddle": true, "energy_kJ_per_mol": 1.3, "changing_bonds_ang": ["Si–N 2.39"]}, {"between": ["intermediate 2", "an adduct"], "is_a_saddle": true, "energy_kJ_per_mol": 2.5, "changing_bonds_ang": ["N–H 1.21", "O–H 1.30"]}, {"between": ["intermediate 1", "an adduct"], "is_a_saddle": true, "energy_kJ_per_mol": 12.1, "changing_bonds_ang": ["N–H 1.24", "N–H 1.39"]}, {"between": ["the reactants' complex", "intermediate 3"], "is_a_saddle": true, "energy_kJ_per_mol": 26.3, "changing_bonds_ang": ["Si–O 2.54"]}, {"between": ["intermediate 1", "an adduct"], "is_a_saddle": true, "energy_kJ_per_mol": 39.8, "changing_bonds_ang": ["N–H 1.20", "O–H 1.34"]}, {"between": ["intermediate 3", "intermediate 2"], "is_a_saddle": true, "energy_kJ_per_mol": 49.4, "changing_bonds_ang": ["N–H 1.63", "O–H 1.52", "O–H 1.04", "O–H 1.16", "O–H 1.04", "O–H 1.27"]}]}, "starts_in_the_search": 10452, "doubts": ["Some of these results are doubtful; see the notes after them."], "series": ["SiF–NHSiH₃, with F or NHSiH₃ on the centre, in which what changes is the number of NHSiH₃ groups on the centre", "Si(NHSiH₃)₂F–NHSiH₃ with each etchant"], "structures_ang": {"the separate cluster": ["F 2.335 0.497 1.567", "Si 1.005 0.212 0.675", "N 0.763 -1.472 0.594", "Si -0.725 -2.318 0.884", "N 1.253 0.856 -0.883", "Si 0.947 0.055 -2.392", "N -0.323 0.971 1.425", "Si -1.495 1.994 0.653", "H 1.566 -2.056 0.354", "H -1.124 -2.294 2.315", "H -0.524 -3.727 0.468", "H -1.836 -1.725 0.099", "H 1.613 1.810 -0.951", "H 1.922 -1.033 -2.667", "H 1.054 1.072 -3.465", "H -0.410 -0.544 -2.410", "H -0.460 0.817 2.426", "H -0.924 3.302 0.241", "H -2.584 2.236 1.629", "H -2.053 1.347 -0.560"], "the reactants' complex": ["F -1.295 -2.246 -1.510", "Si -0.396 -0.933 -1.149", "N 0.267 -0.213 -2.556", "Si -0.595 0.893 -3.602", "N -1.532 0.159 -0.495", "Si -3.258 0.068 -0.405", "N 0.826 -1.541 -0.138", "Si 0.888 -3.040 0.728", "O 1.103 1.293 2.639", "N -0.950 -0.428 2.884", "O 2.136 1.803 -1.275", "O 0.004 2.592 0.414", "O 2.969 0.347 0.911", "H 1.031 -0.723 -3.006", "H -0.691 2.234 -2.979", "H 0.171 0.990 -4.867", "H -1.972 0.423 -3.896", "H -1.118 1.038 -0.145", "H -3.725 -0.851 0.667", "H -3.837 -0.415 -1.683", "H -3.770 1.428 -0.110", "H 1.618 -0.916 0.054", "H 1.882 -2.898 1.820", "H 1.293 -4.184 -0.131", "H -0.440 -3.368 1.304", "H 1.297 1.722 3.486", "H 0.351 0.629 2.815", "H -0.758 -1.355 3.269", "H -1.260 -0.560 1.918", "H -1.747 -0.053 3.403", "H 2.549 1.302 -0.533", "H 1.620 1.128 -1.758", "H 0.723 2.428 -0.235", "H 0.367 2.228 1.252", "H 3.866 0.332 1.276", "H 2.382 0.687 1.633"], "saddle 1": ["F 1.313 -0.062 2.140", "Si 0.253 -0.043 0.867", "N -1.195 -0.183 1.774", "Si -1.372 -0.197 3.494", "N 0.662 1.491 0.185", "Si 1.408 2.796 1.065", "N 0.782 -1.397 -0.034", "Si 1.487 -2.853 0.567", "O -1.406 -0.015 -1.085", "N -2.468 -2.481 -0.961", "O 0.144 0.613 -3.278", "O -0.492 3.218 -2.475", "O 2.595 0.833 -1.900", "H -2.058 -0.288 1.244", "H -0.793 1.015 4.127", "H -2.826 -0.244 3.788", "H -0.727 -1.375 4.133", "H 0.039 1.815 -0.558", "H 2.812 2.460 1.402", "H 1.387 3.987 0.182", "H 0.702 3.128 2.331", "H 0.621 -1.364 -1.039", "H 0.925 -3.170 1.903", "H 1.181 -3.958 -0.377", "H 2.967 -2.780 0.715", "H -1.857 -0.931 -1.069", "H -2.120 0.637 -1.030", "H -2.555 -2.749 0.022", "H -3.383 -2.636 -1.392", "H -1.824 -3.150 -1.389", "H -0.422 0.294 -2.535", "H 1.054 0.596 -2.909", "H 0.347 3.655 -2.271", "H -0.233 2.334 -2.828", "H 2.028 1.018 -1.115", "H 3.024 -0.012 -1.696"], "intermediate 1": ["F -0.069 -2.169 0.655", "Si 0.393 -0.436 0.669", "N 1.907 -0.918 1.397", "Si 2.457 -2.523 1.676", "N 0.175 -0.435 -1.061", "Si -0.429 -1.717 -2.027", "N -1.023 -0.171 1.702", "Si -1.790 -1.408 2.641", "O 2.410 2.240 -1.334", "N -1.181 2.676 -0.733", "O 0.368 2.552 -3.147", "O -3.091 0.615 -0.137", "O 0.820 1.307 0.639", "H 2.589 -0.182 1.569", "H 3.842 -2.421 2.220", "H 2.537 -3.366 0.452", "H 1.658 -3.283 2.673", "H 0.417 0.413 -1.567", "H -1.800 -2.161 -1.651", "H 0.427 -2.933 -2.064", "H -0.509 -1.204 -3.426", "H -1.077 0.757 2.121", "H -0.862 -2.253 3.437", "H -2.691 -0.720 3.608", "H -2.636 -2.309 1.819", "H 1.891 1.870 -0.570", "H 3.069 1.561 -1.544", "H -1.453 3.620 -0.447", "H -0.431 2.295 -0.106", "H -0.798 2.689 -1.701", "H 0.243 1.726 -3.637", "H 1.168 2.400 -2.584", "H -2.391 0.242 0.459", "H -1.997 2.033 -0.671", "H 1.074 1.672 1.498", "H -3.215 -0.056 -0.826"], "saddle 2": ["F -0.301 -0.920 -1.907", "Si -0.178 0.424 -0.750", "N -1.911 0.518 -0.765", "Si -3.002 -0.443 -1.689", "N 0.860 1.231 -1.883", "Si 1.162 0.792 -3.523", "N 0.546 -0.800 0.400", "Si 1.575 -2.099 -0.240", "O 1.767 0.115 3.393", "N -1.496 -1.900 1.602", "O 2.571 1.986 1.423", "O -0.880 1.042 3.015", "O 0.016 1.661 0.514", "H -2.339 1.191 -0.133", "H -4.377 0.033 -1.369", "H -2.954 -1.893 -1.357", "H -2.821 -0.320 -3.158", "H 1.266 2.113 -1.580", "H -0.073 0.659 -4.340", "H 1.934 -0.467 -3.687", "H 1.975 1.887 -4.122", "H 1.013 -0.342 1.191", "H 0.728 -3.228 -0.677", "H 2.446 -1.631 -1.336", "H 2.424 -2.548 0.892", "H 0.826 0.397 3.388", "H 2.191 0.747 2.772", "H -1.209 -2.461 2.408", "H -2.114 -1.158 1.942", "H -2.042 -2.501 0.979", "H 1.659 1.917 1.041", "H 3.152 1.620 0.740", "H -1.041 1.869 3.493", "H -0.431 -1.340 0.965", "H -0.324 2.532 0.261", "H -0.617 1.321 2.100"], "intermediate 2": ["F 0.180 1.230 -1.565", "Si -0.280 0.029 -0.408", "N -0.718 1.282 0.734", "Si -0.219 2.939 0.581", "N -1.440 -0.605 -1.528", "Si -1.752 0.003 -3.114", "N -0.808 -1.385 0.939", "Si -0.083 -3.009 0.680", "O 0.233 -0.361 3.482", "N 3.168 0.142 -2.042", "O 1.253 -0.621 -0.308", "O -3.620 1.433 0.286", "O 2.543 -0.110 2.031", "H -0.861 0.999 1.702", "H -0.569 3.607 1.863", "H -0.935 3.641 -0.511", "H 1.241 3.116 0.367", "H -2.043 -1.375 -1.248", "H -0.577 -0.076 -4.020", "H -2.825 -0.849 -3.695", "H -2.236 1.408 -3.135", "H -0.511 -1.061 1.881", "H -0.975 -3.997 1.334", "H 1.240 -3.035 1.329", "H -0.009 -3.299 -0.764", "H 0.328 -1.052 4.155", "H 1.129 -0.277 3.069", "H 2.844 0.105 -3.012", "H 1.945 -0.309 -0.986", "H 3.455 1.108 -1.867", "H 3.182 -0.820 2.191", "H -3.932 2.019 0.991", "H -1.831 -1.439 0.995", "H -2.645 1.387 0.419", "H 2.115 -0.338 1.165", "H 4.015 -0.430 -1.993"], "saddle 3": ["F 0.349 1.230 -2.193", "Si -0.198 0.551 -0.777", "N -0.307 2.005 0.127", "Si -0.008 3.613 -0.442", "N -1.595 -0.204 -1.424", "Si -2.217 -0.053 -3.034", "N -1.081 -0.487 1.455", "Si -2.673 -0.074 2.050", "O 1.405 -2.543 3.066", "N 3.039 -0.684 -2.055", "O 1.047 -0.444 -0.385", "O 2.334 -0.178 2.012", "O 0.633 -3.105 0.387", "H -0.585 1.948 1.103", "H -0.288 4.534 0.689", "H -0.882 3.984 -1.585", "H 1.398 3.818 -0.880", "H -2.128 -0.826 -0.822", "H -1.311 -0.622 -4.066", "H -3.501 -0.797 -3.077", "H -2.470 1.363 -3.404", "H -0.953 -1.481 1.245", "H -2.718 1.396 2.233", "H -3.020 -0.723 3.342", "H -3.658 -0.497 1.028", "H 1.725 -1.650 2.786", "H 0.597 -2.369 3.573", "H 2.726 -0.963 -2.988", "H 1.838 -0.524 -1.073", "H 3.552 0.194 -2.166", "H 0.886 -3.027 1.333", "H 1.869 -0.216 1.139", "H -0.317 -0.230 2.084", "H 2.025 0.643 2.424", "H 0.773 -2.197 0.042", "H 3.715 -1.387 -1.746"], "the products' complex": ["F 1.366 0.946 -1.304", "Si 0.187 -0.201 -1.369", "N -0.059 -0.477 -3.046", "Si -0.183 -2.009 -3.841", "N 0.822 -1.644 -0.690", "Si 0.156 -2.600 0.590", "N 2.332 1.173 1.685", "Si 3.325 -0.108 2.315", "O -2.042 2.766 -0.776", "N -0.573 1.018 2.052", "O -1.056 0.318 -0.525", "O -1.672 3.679 1.774", "O -3.376 -0.979 -0.753", "H -0.243 0.338 -3.633", "H 1.106 -2.751 -3.853", "H -0.595 -1.759 -5.245", "H -1.186 -2.897 -3.198", "H 1.708 -1.985 -1.066", "H 0.069 -1.865 1.878", "H -1.219 -3.064 0.265", "H 1.032 -3.782 0.778", "H 2.242 1.215 0.667", "H 4.778 0.026 2.011", "H 3.168 -0.126 3.790", "H 2.853 -1.386 1.736", "H -1.852 3.423 0.833", "H -1.508 3.240 -1.431", "H -0.968 1.969 2.178", "H -0.933 0.383 2.769", "H 0.473 1.055 2.094", "H -3.171 -1.902 -0.546", "H -1.651 1.843 -0.735", "H 2.548 2.112 2.027", "H -2.544 3.856 2.159", "H -2.500 -0.506 -0.668", "H -0.833 0.679 1.080"], "intermediate 3": ["F -1.168 -0.852 -0.894", "Si 0.013 0.289 -0.198", "N -1.252 0.884 0.870", "Si -2.949 0.600 0.639", "N 0.950 -1.078 0.328", "Si 0.532 -2.743 0.201", "N 0.228 0.982 -1.775", "Si -0.458 0.435 -3.257", "O -2.950 -2.595 -2.026", "N 3.505 1.527 -0.616", "O -0.560 -0.405 3.356", "O 1.226 1.494 0.510", "O 1.666 1.173 3.136", "H -1.048 1.787 1.301", "H -3.448 0.922 -0.723", "H -3.322 -0.801 0.949", "H -3.666 1.485 1.597", "H 1.818 -0.883 0.822", "H 0.433 -3.234 -1.199", "H -0.746 -3.094 0.877", "H 1.615 -3.518 0.867", "H 0.811 1.812 -1.846", "H -1.939 0.545 -3.322", "H -0.111 -0.973 -3.584", "H 0.097 1.297 -4.337", "H -2.309 -1.976 -1.626", "H -2.451 -3.037 -2.729", "H 4.270 1.632 0.056", "H 3.592 2.290 -1.294", "H 3.666 0.653 -1.123", "H -0.881 -0.037 2.494", "H -1.215 -0.118 4.010", "H 2.222 1.517 0.026", "H 1.389 1.421 1.493", "H 0.883 0.613 3.365", "H 1.557 1.987 3.651"]}, "notes_on_the_results": {"doubts": ["For intermediate 3: a further imaginary mode of 116i cm⁻¹ remained, though it was pushed along that mode and relaxed again."]}, "run_times": ["search by a learned potential (OrbMol-v2) plus a model of solvation (36 atoms): 1,324 s on 32 vCPUs (AMD EPYC).", "convergence of saddles, with the descents to their ends, by B3LYP-D4 in C-PCM water, in PySCF, 11 runs (36 atoms): 560 to 3,088 s each on 16 vCPUs (AMD EPYC, Intel Xeon).", "relaxation of the lowest candidates by B3LYP-D4 in C-PCM water, in PySCF, 7 runs (36 atoms): 60 to 1,715 s each on 16 vCPUs (AMD EPYC, Intel Xeon).", "vibrations by B3LYP-D4 in C-PCM water, in PySCF, 8 runs (36 atoms): 935 to 1,718 s each on 32 vCPUs (AMD EPYC, Intel Xeon).", "def2-TZVPD single points in PySCF, in four functionals in SMD water, and in ωB97M-V also in C-PCM and a vacuum, 12 runs (36 atoms): 768 to 1,284 s each on 8 vCPUs (AMD EPYC, Intel Xeon).", "search by a learned potential (OrbMol-v2) plus a model of solvation, 3 runs (16 to 20 atoms): 163 to 433 s each on 16 vCPUs (AMD EPYC, Intel Xeon).", "relaxation of the lowest candidates by B3LYP-D4 in C-PCM water, in PySCF (20 atoms): 279 s on 8 vCPUs (AMD EPYC).", "vibrations by B3LYP-D4 in C-PCM water, in PySCF, 2 runs (16 to 20 atoms): 175 to 279 s each on 16 vCPUs (AMD EPYC).", "relaxation of the lowest candidates by B3LYP-D4 in C-PCM water, in PySCF, 4 runs (3 to 16 atoms): 17 to 262 s each on 4 vCPUs (AMD EPYC, Intel Xeon).", "vibrations by B3LYP-D4 in C-PCM water, in PySCF, 3 runs (3 to 16 atoms): 7 to 267 s each on 4 vCPUs (AMD EPYC).", "search by a learned potential (OrbMol-v2) plus a model of solvation, 2 runs (3 to 7 atoms): 10 to 22 s each on 4 vCPUs (AMD EPYC).", "def2-TZVPD single points in PySCF, in four functionals in SMD water, and in ωB97M-V also in C-PCM and a vacuum, 5 runs (3 to 20 atoms): 18 to 386 s each on 4 vCPUs (AMD EPYC)."]}